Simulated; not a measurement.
{"material": "amorphous Al₀.₈P₀.₂O₁.₇ on Ge₇Sn", "family": "amorphous insulators on silicon, germanium and other cubic channels", "design": {"channel": "Ge7Sn", "host": "Al", "guest": "P", "share": 0.2, "nitrogen": 0}, "what": "one periodic stack of amorphous Al₀.₈P₀.₂O₁.₇ and Ge₇Sn(001), with two interfaces", "formula": "Al45Sn12Ge76O111P11", "method": "A stack is periodic, with two abrupt interfaces on Ge₇Sn(001), and has no native oxide, interlayer, hydrogen or fixed charge. The insulator has just enough extra anions to take the electrons of the faces' cut bonds. The channel is an unstrained, ordered cell of eight atoms, and not a random alloy. The insulator was melted and quenched between the faces by the learned potential PET-MAD, with every mass set to 25 u, under restraints that keep the channel whole, its back bonds free of anions, the anions apart and the film unpolarised. Then r²SCAN relaxed it for up to about eight steps at one k-point, with the channel's inner planes held, and lined up the two sides by the potentials at their atoms. The insulator's edges are medians over 6 cells of the glass alone, which PET-MAD quenched and r²SCAN relaxed. They are from PBE0 with 1/ε∞ of exact exchange, in one snapshot of PET-MAD's zero-point and 300 K vibrations. The channel's edges are HSE06's at r²SCAN's lattice, with the valence edge raised as spin–orbit coupling raises r²SCAN's. The code is our DFT code, but for the channel's lattice and spin–orbit shift and the glass's ε∞, which are VASP's.", "check_against_measurements": {"summary": "This method failed its check, against internal photoemission from one group on 12 channels and photoemission from seven groups on silicon. Between channels, a change in the insulator's conduction edge over the channel's valence edge was 0.68 eV off (root mean square), where 0.5 was allowed and predicting no change gives 0.70. A change of insulator was 0.69 eV off for electrons, against 0.64, and 0.87 for holes, against 0.92. Without silica, both were about twice as far off as predicting no change. Against internal photoemission, the conduction edges of insulators other than silica lay 0.5 eV too low on silicon, on average, and 0.5 eV too high on germanium. Barriers for holes were 0.7 eV too high on average, and Al₂O₃'s and HfO₂'s on silicon 0.9 to 2.3 eV too high. Nine of the alloy channels weren't compared, SiGe among them. The channel's gap, which the barrier for electrons subtracts, is unchecked, as are the density, the permittivity and the bonds.", "properties": {}}, "caveats": ["The potential feels no long-range field, and it sets where the ions near the interface end up, and so the interface's dipole. Melting eight pairs again in r²SCAN moved their mean barriers by up to 0.7 eV, and the standard errors leave that out.", "A stack has a gap if r²SCAN gives it over 0.3 eV at its one k-point. The others are averaged in, and the mean is unsound if they are the majority.", "By our own rule, a cell is partly crystallised if its cations' strongest Bragg peak is over half a perfect crystal's. Glassy ones have 0.15 to 0.4 of it, and some lie between.", "The hybrid's gaps of these glasses can miss those of real films by about 2 eV either way. Silica's is 9.9 eV against a measured 8.9 (Afanas'ev and Stesmans, 2000)."], "caution": "Some of these results are doubtful; see the notes after them.", "against_photoemission": "This very pair wasn't compared. In the check's Al₂O₃ on Ge₇Sn, the insulator's conduction edge over the channel's valence edge is within 0.1 eV of one group's measured value, and the barrier for holes is 0.97 eV above what follows from that group's gap of the insulator. This design may miss by another amount.", "this_stack": {"electron_barrier_ev": 3.16, "hole_barrier_ev": 4.937, "r2scan_gap_at_one_k_point_ev": 0.484}, "mean_of_all_stacks": {"electron_barrier_ev": 3.689, "hole_barrier_ev": 4.407, "percent_with_a_gap": 80.0}, "partly_crystallised": false, "strongest_bragg_peak_of_the_cations": 0.222, "mean_atom_of_the_channel_faces": {"bonds_to_insulator_anions": 2.125, "bonds_to_insulator_cations": 0.25, "bonds_along_the_face": 0.0, "share_with_under_four_bonds": 0.062}, "largest_force_left_ev_angstrom": 0.11, "quench_ps": 14.1, "structure_from_learned_potential": {"lattice_angstrom": [[11.592, 0.0, 0.0], [0.0, 11.592, 0.0], [0.0, 0.0, 33.342]], "sites_fractional": [["Ge", 0.0391, 0.9818, 0.4361], ["Ge", 0.1922, 0.23, 0.4395], ["Ge", 0.9667, 0.5187, 0.4327], ["Ge", 0.2542, 0.7751, 0.4567], ["Ge", 0.4799, 0.9741, 0.4436], ["Ge", 0.7881, 0.2979, 0.4345], ["Ge", 0.5364, 0.5137, 0.4365], ["Ge", 0.686, 0.7368, 0.4587], ["Ge", 0.1051, 0.3831, 0.3938], ["Sn", 0.3707, 0.1321, 0.3991], ["Ge", 0.1524, 0.8615, 0.3891], ["Sn", 0.3609, 0.6297, 0.4013], ["Ge", 0.6325, 0.3765, 0.3899], ["Sn", 0.8823, 0.1138, 0.399], ["Ge", 0.6194, 0.8654, 0.398], ["Sn", 0.8416, 0.659, 0.3891], ["Ge", 0.9972, 0.2491, 0.3489], ["Ge", 0.2542, 0.003, 0.3479], ["Ge", 0.0093, 0.7576, 0.3475], ["Ge", 0.246, 0.4942, 0.3509], ["Ge", 0.5031, 0.2517, 0.3499], ["Ge", 0.7441, 0.9939, 0.3521], ["Ge", 0.4975, 0.745, 0.3509], ["Ge", 0.7482, 0.4991, 0.3454], ["Ge", 0.125, 0.125, 0.3057], ["Ge", 0.375, 0.375, 0.3057], ["Ge", 0.125, 0.625, 0.3057], ["Ge", 0.375, 0.875, 0.3057], ["Ge", 0.625, 0.125, 0.3057], ["Ge", 0.875, 0.375, 0.3057], ["Ge", 0.625, 0.625, 0.3057], ["Ge", 0.875, 0.875, 0.3057], ["Ge", 0.0041, 0.9959, 0.2636], ["Ge", 0.2459, 0.2541, 0.2636], ["Ge", 0.0041, 0.4959, 0.2636], ["Ge", 0.2459, 0.7541, 0.2636], ["Ge", 0.5041, 0.9959, 0.2636], ["Ge", 0.7459, 0.2541, 0.2636], ["Ge", 0.5041, 0.4959, 0.2636], ["Ge", 0.7459, 0.7541, 0.2636], ["Ge", 0.125, 0.375, 0.2187], ["Sn", 0.375, 0.125, 0.2187], ["Ge", 0.125, 0.875, 0.2187], ["Sn", 0.375, 0.625, 0.2187], ["Ge", 0.625, 0.375, 0.2187], ["Sn", 0.875, 0.125, 0.2187], ["Ge", 0.625, 0.875, 0.2187], ["Sn", 0.875, 0.625, 0.2187], ["Ge", 0.0041, 0.2541, 0.1738], ["Ge", 0.2459, 0.9959, 0.1738], ["Ge", 0.0041, 0.7541, 0.1738], ["Ge", 0.2459, 0.4959, 0.1738], ["Ge", 0.5041, 0.2541, 0.1738], ["Ge", 0.7459, 0.9959, 0.1738], ["Ge", 0.5041, 0.7541, 0.1738], ["Ge", 0.7459, 0.4959, 0.1738], ["Ge", 0.125, 0.125, 0.1318], ["Ge", 0.375, 0.375, 0.1318], ["Ge", 0.125, 0.625, 0.1318], ["Ge", 0.375, 0.875, 0.1318], ["Ge", 0.625, 0.125, 0.1318], ["Ge", 0.875, 0.375, 0.1318], ["Ge", 0.625, 0.625, 0.1318], ["Ge", 0.875, 0.875, 0.1318], ["Ge", 0.0053, 0.9963, 0.0887], ["Ge", 0.2458, 0.2512, 0.0907], ["Ge", 0.9962, 0.5076, 0.0904], ["Ge", 0.2404, 0.7612, 0.089], ["Ge", 0.5072, 0.9929, 0.0892], ["Ge", 0.7535, 0.2485, 0.0912], ["Ge", 0.507, 0.4958, 0.0918], ["Ge", 0.7501, 0.7502, 0.0883], ["Ge", 0.1196, 0.3795, 0.0528], ["Sn", 0.3703, 0.1162, 0.0461], ["Ge", 0.1253, 0.8853, 0.0409], ["Sn", 0.3772, 0.6289, 0.0501], ["Ge", 0.6413, 0.381, 0.0519], ["Sn", 0.8864, 0.1312, 0.0432], ["Ge", 0.6332, 0.8742, 0.0441], ["Sn", 0.8793, 0.6334, 0.0377], ["Ge", 0.0004, 0.2871, 0.0026], ["Ge", 0.2616, 0.9886, 0.9933], ["Ge", 0.9981, 0.7801, 0.9911], ["Ge", 0.2233, 0.5153, 0.0112], ["Ge", 0.5152, 0.257, 0.0155], ["Ge", 0.7773, 0.9786, 0.0005], ["Ge", 0.5297, 0.7245, 0.0056], ["Ge", 0.7695, 0.4678, 0.0001], ["P", 0.0956, 0.1983, 0.6552], ["O", 0.7739, 0.4405, 0.6207], ["O", 0.4271, 0.8573, 0.5606], ["O", 0.8087, 0.0812, 0.6078], ["Al", 0.131, 0.0599, 0.5756], ["Al", 0.2938, 0.7043, 0.7867], ["O", 0.7181, 0.471, 0.9495], ["O", 0.2572, 0.7232, 0.8376], ["Al", 0.0127, 0.0873, 0.7301], ["O", 0.5479, 0.0153, 0.4883], ["O", 0.7772, 0.334, 0.547], ["Al", 0.5368, 0.4558, 0.8664], ["O", 0.6748, 0.6713, 0.9055], ["O", 0.6098, 0.1603, 0.9918], ["P", 0.4815, 0.7503, 0.5783], ["O", 0.1156, 0.1054, 0.4575], ["O", 0.4894, 0.4923, 0.9189], ["P", 0.8033, 0.4894, 0.7866], ["Al", 0.1932, 0.208, 0.9324], ["P", 0.0841, 0.5827, 0.6676], ["O", 0.3193, 0.8572, 0.9766], ["O", 0.3831, 0.1847, 0.5058], ["O", 0.4738, 0.3271, 0.8547], ["O", 0.8988, 0.0065, 0.7419], ["Al", 0.4297, 0.9716, 0.6924], ["O", 0.6885, 0.4536, 0.8747], ["O", 0.497, 0.8429, 0.6995], ["P", 0.7317, 0.2297, 0.5237], ["Al", 0.5616, 0.5713, 0.5279], ["Al", 0.2423, 0.6023, 0.8692], ["O", 0.2716, 0.6794, 0.9155], ["O", 0.7109, 0.5855, 0.5484], ["Al", 0.5825, 0.6347, 0.8], ["O", 0.6117, 0.9185, 0.8767], ["O", 0.9017, 0.9058, 0.9723], ["Al", 0.8205, 0.2612, 0.7199], ["O", 0.8224, 0.3972, 0.6924], ["P", 0.2782, 0.2479, 0.5235], ["O", 0.9205, 0.7945, 0.6239], ["O", 0.9644, 0.2314, 0.7399], ["O", 0.5035, 0.0934, 0.7133], ["O", 0.2868, 0.2073, 0.8285], ["O", 0.6258, 0.6738, 0.7471], ["O", 0.3065, 0.3041, 0.9138], ["Al", 0.7207, 0.7473, 0.5411], ["O", 0.4514, 0.078, 0.5739], ["Al", 0.4875, 0.1371, 0.622], ["O", 0.3691, 0.8797, 0.4601], ["O", 0.817, 0.1287, 0.5261], ["O", 0.0055, 0.7397, 0.5418], ["O", 0.2874, 0.9458, 0.714], ["O", 0.0963, 0.277, 0.9634], ["O", 0.8822, 0.3676, 0.9839], ["O", 0.0203, 0.6165, 0.4679], ["Al", 0.9088, 0.3997, 0.6462], ["O", 0.0027, 0.5185, 0.6387], ["O", 0.2703, 0.4631, 0.8449], ["Al", 0.1573, 0.846, 0.834], ["O", 0.493, 0.7175, 0.9528], ["O", 0.366, 0.4042, 0.7061], ["O", 0.5334, 0.1545, 0.784], ["O", 0.4337, 0.3519, 0.9863], ["Al", 0.97, 0.2127, 0.8766], ["Al", 0.7803, 0.9484, 0.7213], ["O", 0.8487, 0.5784, 0.7563], ["O", 0.1868, 0.2617, 0.6809], ["O", 0.1882, 0.6393, 0.6457], ["O", 0.6701, 0.5988, 0.4356], ["O", 0.4432, 0.2765, 0.6247], ["Al", 0.7652, 0.3682, 0.9107], ["Al", 0.5002, 0.1073, 0.5253], ["O", 0.0486, 0.4321, 0.8209], ["O", 0.698, 0.7064, 0.8321], ["O", 0.1079, 0.5512, 0.8922], ["Al", 0.1841, 0.4636, 0.7989], ["O", 0.682, 0.2123, 0.7362], ["O", 0.1913, 0.1642, 0.5413], ["O", 0.9133, 0.0909, 0.8986], ["O", 0.9995, 0.2847, 0.6448], ["Al", 0.8454, 0.0211, 0.5619], ["Al", 0.6008, 0.5869, 0.9414], ["O", 0.1379, 0.0439, 0.7581], ["O", 0.7017, 0.2387, 0.9162], ["O", 0.8101, 0.7389, 0.4915], ["O", 0.8828, 0.4031, 0.4555], ["Al", 0.3679, 0.7859, 0.9338], ["O", 0.2275, 0.0739, 0.9524], ["P", 0.4402, 0.4786, 0.6794], ["Al", 0.3289, 0.324, 0.8607], ["Al", 0.3363, 0.6413, 0.6432], ["P", 0.7489, 0.0947, 0.648], ["O", 0.7428, 0.9808, 0.6711], ["O", 0.733, 0.0123, 0.9496], ["O", 0.6728, 0.4967, 0.7898], ["O", 0.9979, 0.8837, 0.4727], ["O", 0.8156, 0.1813, 0.6736], ["O", 0.3213, 0.3412, 0.5534], ["O", 0.1741, 0.9882, 0.8433], ["Al", 0.3802, 0.4099, 0.9433], ["O", 0.221, 0.308, 0.4866], ["O", 0.1212, 0.198, 0.8867], ["O", 0.5143, 0.0569, 0.923], ["Al", 0.1527, 0.1321, 0.8393], ["O", 0.4544, 0.0461, 0.8522], ["Al", 0.7108, 0.4502, 0.572], ["O", 0.892, 0.6038, 0.8902], ["O", 0.6156, 0.195, 0.5415], ["O", 0.0174, 0.2004, 0.8229], ["Al", 0.1474, 0.6144, 0.9404], ["P", 0.4958, 0.9768, 0.8873], ["O", 0.2145, 0.8456, 0.7774], ["O", 0.8356, 0.8434, 0.8941], ["O", 0.7085, 0.2599, 0.4794], ["Al", 0.7162, 0.4833, 0.6682], ["O", 0.9946, 0.9901, 0.5687], ["Al", 0.3649, 0.962, 0.5924], ["Al", 0.8836, 0.7368, 0.6676], ["O", 0.9112, 0.3552, 0.8876], ["Al", 0.4951, 0.7222, 0.7263], ["O", 0.4075, 0.8827, 0.8966], ["Al", 0.9556, 0.7421, 0.8925], ["P", 0.5963, 0.1144, 0.7459], ["Al", 0.4323, 0.3771, 0.5883], ["O", 0.6004, 0.7225, 0.5037], ["O", 0.8532, 0.524, 0.8279], ["O", 0.8064, 0.8737, 0.5564], ["O", 0.5241, 0.484, 0.4876], ["O", 0.6304, 0.6125, 0.9947], ["O", 0.0364, 0.7391, 0.9395], ["O", 0.4388, 0.7105, 0.7748], ["Al", 0.4094, 0.1228, 0.8112], ["O", 0.6115, 0.7637, 0.5827], ["O", 0.1154, 0.6154, 0.9932], ["O", 0.0124, 0.6741, 0.6889], ["Al", 0.6948, 0.7963, 0.8761], ["O", 0.1455, 0.1573, 0.6163], ["O", 0.8204, 0.8019, 0.7127], ["O", 0.16, 0.3505, 0.7632], ["Al", 0.7633, 0.6709, 0.728], ["O", 0.3417, 0.0206, 0.7803], ["O", 0.8517, 0.3688, 0.7767], ["O", 0.3911, 0.4935, 0.6352], ["O", 0.4217, 0.741, 0.6208], ["O", 0.4479, 0.6395, 0.5559], ["Al", 0.0061, 0.3115, 0.7848], ["O", 0.2578, 0.4927, 0.959], ["O", 0.0384, 0.7802, 0.8529], ["O", 0.4125, 0.012, 0.6421], ["Al", 0.9545, 0.8342, 0.5759], ["Al", 0.6361, 0.132, 0.9414], ["O", 0.557, 0.4428, 0.5691], ["O", 0.2223, 0.9502, 0.5859], ["Al", 0.8589, 0.9733, 0.9214], ["O", 0.4191, 0.6116, 0.6918], ["O", 0.5016, 0.5765, 0.8387], ["O", 0.0521, 0.0954, 0.6794], ["O", 0.6623, 0.9999, 0.7516], ["Al", 0.7535, 0.5891, 0.8654], ["O", 0.2253, 0.5817, 0.7724], ["P", 0.2448, 0.9668, 0.7564], ["O", 0.1347, 0.4962, 0.6973], ["O", 0.6279, 0.1392, 0.6397], ["Al", 0.2106, 0.3753, 0.7136], ["Al", 0.9687, 0.7432, 0.4921], ["O", 0.767, 0.6233, 0.6769], ["Al", 0.9779, 0.488, 0.8655], ["O", 0.5693, 0.4559, 0.6804]]}, "structure_after_r2scan": {"lattice_angstrom": [[11.592, 0.0, 0.0], [0.0, 11.592, 0.0], [0.0, 0.0, 33.342]], "sites_fractional": [["Ge", 0.0406, 0.9814, 0.4334], ["Ge", 0.196, 0.2297, 0.4371], ["Ge", 0.9723, 0.5151, 0.4331], ["Ge", 0.2607, 0.7758, 0.4555], ["Ge", 0.4859, 0.976, 0.4414], ["Ge", 0.7904, 0.2967, 0.4321], ["Ge", 0.5394, 0.5163, 0.4335], ["Ge", 0.6914, 0.7429, 0.4553], ["Ge", 0.1094, 0.3842, 0.3924], ["Sn", 0.3742, 0.1321, 0.3976], ["Ge", 0.1561, 0.8593, 0.389], ["Sn", 0.363, 0.6303, 0.4002], ["Ge", 0.6352, 0.3764, 0.3885], ["Sn", 0.8843, 0.1138, 0.3978], ["Ge", 0.6243, 0.8694, 0.3954], ["Sn", 0.855, 0.6501, 0.3872], ["Ge", 0.9996, 0.2506, 0.3484], ["Ge", 0.2536, 0.0019, 0.3474], ["Ge", 0.0113, 0.7618, 0.3465], ["Ge", 0.2483, 0.497, 0.3498], ["Ge", 0.5045, 0.253, 0.3487], ["Ge", 0.7468, 0.9966, 0.3504], ["Ge", 0.4983, 0.746, 0.3504], ["Ge", 0.7486, 0.4998, 0.3447], ["Ge", 0.125, 0.125, 0.3057], ["Ge", 0.375, 0.375, 0.3057], ["Ge", 0.125, 0.625, 0.3057], ["Ge", 0.375, 0.875, 0.3057], ["Ge", 0.625, 0.125, 0.3057], ["Ge", 0.875, 0.375, 0.3057], ["Ge", 0.625, 0.625, 0.3057], ["Ge", 0.875, 0.875, 0.3057], ["Ge", 0.0041, 0.9959, 0.2636], ["Ge", 0.2459, 0.2541, 0.2636], ["Ge", 0.0041, 0.4959, 0.2636], ["Ge", 0.2459, 0.7541, 0.2636], ["Ge", 0.5041, 0.9959, 0.2636], ["Ge", 0.7459, 0.2541, 0.2636], ["Ge", 0.5041, 0.4959, 0.2636], ["Ge", 0.7459, 0.7541, 0.2636], ["Ge", 0.125, 0.375, 0.2187], ["Sn", 0.375, 0.125, 0.2187], ["Ge", 0.125, 0.875, 0.2187], ["Sn", 0.375, 0.625, 0.2187], ["Ge", 0.625, 0.375, 0.2187], ["Sn", 0.875, 0.125, 0.2187], ["Ge", 0.625, 0.875, 0.2187], ["Sn", 0.875, 0.625, 0.2187], ["Ge", 0.0041, 0.2541, 0.1738], ["Ge", 0.2459, 0.9959, 0.1738], ["Ge", 0.0041, 0.7541, 0.1738], ["Ge", 0.2459, 0.4959, 0.1738], ["Ge", 0.5041, 0.2541, 0.1738], ["Ge", 0.7459, 0.9959, 0.1738], ["Ge", 0.5041, 0.7541, 0.1738], ["Ge", 0.7459, 0.4959, 0.1738], ["Ge", 0.125, 0.125, 0.1318], ["Ge", 0.375, 0.375, 0.1318], ["Ge", 0.125, 0.625, 0.1318], ["Ge", 0.375, 0.875, 0.1318], ["Ge", 0.625, 0.125, 0.1318], ["Ge", 0.875, 0.375, 0.1318], ["Ge", 0.625, 0.625, 0.1318], ["Ge", 0.875, 0.875, 0.1318], ["Ge", 0.003, 0.9966, 0.0879], ["Ge", 0.2457, 0.2492, 0.09], ["Ge", 0.9957, 0.5072, 0.0895], ["Ge", 0.2384, 0.7621, 0.0881], ["Ge", 0.5053, 0.9931, 0.0883], ["Ge", 0.75, 0.2504, 0.0905], ["Ge", 0.5048, 0.4979, 0.0912], ["Ge", 0.7484, 0.7486, 0.0873], ["Ge", 0.1157, 0.375, 0.0512], ["Sn", 0.3677, 0.1138, 0.0437], ["Ge", 0.1188, 0.882, 0.0389], ["Sn", 0.3702, 0.6254, 0.0477], ["Ge", 0.6333, 0.3791, 0.0502], ["Sn", 0.8792, 0.1291, 0.0415], ["Ge", 0.627, 0.8675, 0.0415], ["Sn", 0.8698, 0.6249, 0.0356], ["Ge", 0.9911, 0.2864, 0.001], ["Ge", 0.253, 0.9849, 0.992], ["Ge", 0.9886, 0.7718, 0.9897], ["Ge", 0.2156, 0.5119, 0.0088], ["Ge", 0.5074, 0.2581, 0.0127], ["Ge", 0.7722, 0.9737, 0.9989], ["Ge", 0.5221, 0.7159, 0.0019], ["Ge", 0.757, 0.4633, 0.9963], ["P", 0.0958, 0.1968, 0.653], ["O", 0.7748, 0.4398, 0.6168], ["O", 0.4337, 0.8634, 0.5587], ["O", 0.8163, 0.0794, 0.6072], ["Al", 0.1344, 0.0589, 0.5733], ["Al", 0.2871, 0.7028, 0.7841], ["O", 0.7037, 0.4586, 0.9449], ["O", 0.2465, 0.7182, 0.8347], ["Al", 0.0138, 0.0841, 0.7276], ["O", 0.553, 0.0178, 0.4862], ["O", 0.7792, 0.338, 0.5424], ["Al", 0.5227, 0.4407, 0.8603], ["O", 0.6587, 0.6597, 0.9003], ["O", 0.6056, 0.1705, 0.9867], ["P", 0.4843, 0.7533, 0.5754], ["O", 0.1182, 0.106, 0.4538], ["O", 0.475, 0.4804, 0.9125], ["P", 0.7938, 0.4832, 0.7814], ["Al", 0.1801, 0.2019, 0.9302], ["P", 0.0826, 0.5803, 0.6634], ["O", 0.3111, 0.8541, 0.974], ["O", 0.3866, 0.1842, 0.5032], ["O", 0.455, 0.3123, 0.8469], ["O", 0.9047, 0.9959, 0.7382], ["Al", 0.4286, 0.975, 0.691], ["O", 0.674, 0.4417, 0.8692], ["O", 0.4902, 0.8428, 0.6962], ["P", 0.7337, 0.2306, 0.521], ["Al", 0.5651, 0.5771, 0.5244], ["Al", 0.2259, 0.5992, 0.867], ["O", 0.2558, 0.6763, 0.9128], ["O", 0.7146, 0.5887, 0.5449], ["Al", 0.5727, 0.6264, 0.7948], ["O", 0.598, 0.9091, 0.8735], ["O", 0.893, 0.8991, 0.9697], ["Al", 0.8187, 0.2634, 0.7186], ["O", 0.8186, 0.3951, 0.6884], ["P", 0.282, 0.247, 0.5211], ["O", 0.9204, 0.7966, 0.6222], ["O", 0.9626, 0.2265, 0.7371], ["O", 0.5054, 0.094, 0.712], ["O", 0.2708, 0.2037, 0.8256], ["O", 0.618, 0.6692, 0.7423], ["O", 0.2938, 0.2984, 0.9107], ["Al", 0.7246, 0.7495, 0.5381], ["O", 0.4541, 0.0821, 0.5721], ["Al", 0.4903, 0.1408, 0.6203], ["O", 0.3773, 0.879, 0.4556], ["O", 0.8194, 0.1304, 0.5249], ["O", 0.0048, 0.7392, 0.5404], ["O", 0.2889, 0.9531, 0.7137], ["O", 0.0838, 0.2725, 0.9607], ["O", 0.8743, 0.3668, 0.9806], ["O", 0.0248, 0.6136, 0.468], ["Al", 0.9077, 0.398, 0.643], ["O", 0.0022, 0.5157, 0.6343], ["O", 0.2576, 0.461, 0.8422], ["Al", 0.1457, 0.8398, 0.8319], ["O", 0.4786, 0.7058, 0.949], ["O", 0.3641, 0.4037, 0.7017], ["O", 0.5336, 0.1497, 0.7834], ["O", 0.4243, 0.3538, 0.9836], ["Al", 0.9574, 0.2038, 0.8739], ["Al", 0.7809, 0.9457, 0.7191], ["O", 0.8411, 0.5747, 0.7524], ["O", 0.189, 0.2597, 0.6777], ["O", 0.1851, 0.6394, 0.6411], ["O", 0.6653, 0.6098, 0.4301], ["O", 0.4496, 0.2812, 0.6221], ["Al", 0.7499, 0.3574, 0.9058], ["Al", 0.5036, 0.1084, 0.5234], ["O", 0.0384, 0.4291, 0.8169], ["O", 0.6849, 0.6974, 0.8276], ["O", 0.0934, 0.5444, 0.8895], ["Al", 0.1745, 0.4634, 0.7953], ["O", 0.6812, 0.2119, 0.7353], ["O", 0.1958, 0.1627, 0.5389], ["O", 0.9026, 0.0797, 0.8948], ["O", 0.9982, 0.2829, 0.6442], ["Al", 0.8493, 0.0228, 0.5604], ["Al", 0.5855, 0.5758, 0.9368], ["O", 0.1385, 0.0477, 0.757], ["O", 0.688, 0.2259, 0.9081], ["O", 0.8142, 0.7416, 0.4885], ["O", 0.8831, 0.4013, 0.4539], ["Al", 0.3549, 0.7803, 0.9316], ["O", 0.22, 0.0702, 0.9505], ["P", 0.4367, 0.4791, 0.6749], ["Al", 0.31, 0.3197, 0.8579], ["Al", 0.3332, 0.6422, 0.6389], ["P", 0.7511, 0.0928, 0.6465], ["O", 0.7412, 0.9783, 0.669], ["O", 0.7256, 0.0088, 0.948], ["O", 0.6632, 0.4872, 0.7824], ["O", 0.0022, 0.883, 0.4704], ["O", 0.815, 0.1781, 0.6731], ["O", 0.3245, 0.3408, 0.5507], ["O", 0.1576, 0.9818, 0.8409], ["Al", 0.3668, 0.4045, 0.9403], ["O", 0.2235, 0.3072, 0.4845], ["O", 0.1086, 0.191, 0.8842], ["O", 0.506, 0.0433, 0.923], ["Al", 0.1404, 0.1255, 0.8364], ["O", 0.445, 0.0468, 0.8525], ["Al", 0.7128, 0.4528, 0.5681], ["O", 0.8773, 0.5958, 0.8853], ["O", 0.6178, 0.1979, 0.5394], ["O", 0.0064, 0.1962, 0.82], ["Al", 0.1342, 0.6077, 0.9382], ["P", 0.4843, 0.9695, 0.8858], ["O", 0.2131, 0.8473, 0.7753], ["O", 0.8217, 0.8339, 0.8914], ["O", 0.71, 0.2542, 0.4764], ["Al", 0.7142, 0.482, 0.6639], ["O", 0.998, 0.9896, 0.5662], ["Al", 0.369, 0.9658, 0.591], ["Al", 0.8818, 0.7357, 0.6653], ["O", 0.8979, 0.3471, 0.8836], ["Al", 0.4881, 0.7217, 0.7227], ["O", 0.3941, 0.876, 0.8935], ["Al", 0.9425, 0.7332, 0.8899], ["P", 0.5968, 0.1134, 0.7452], ["Al", 0.4354, 0.3798, 0.5852], ["O", 0.6051, 0.7282, 0.5002], ["O", 0.8393, 0.5129, 0.8234], ["O", 0.8082, 0.876, 0.5542], ["O", 0.5309, 0.4872, 0.4848], ["O", 0.6191, 0.6018, 0.9893], ["O", 0.0215, 0.7298, 0.9371], ["O", 0.4317, 0.7066, 0.7711], ["Al", 0.408, 0.1332, 0.8125], ["O", 0.6143, 0.7636, 0.5802], ["O", 0.1073, 0.612, 0.9909], ["O", 0.0104, 0.6697, 0.6853], ["Al", 0.6818, 0.7871, 0.8723], ["O", 0.1422, 0.1589, 0.6131], ["O", 0.816, 0.7982, 0.71], ["O", 0.1547, 0.3501, 0.7596], ["Al", 0.7564, 0.6679, 0.7242], ["O", 0.341, 0.0237, 0.7814], ["O", 0.8455, 0.3641, 0.7703], ["O", 0.3877, 0.4945, 0.6306], ["O", 0.4217, 0.7404, 0.6171], ["O", 0.4505, 0.6457, 0.5513], ["Al", 0.001, 0.307, 0.7819], ["O", 0.2455, 0.4885, 0.9558], ["O", 0.0286, 0.7699, 0.8507], ["O", 0.4137, 0.0173, 0.6405], ["Al", 0.9559, 0.8351, 0.5743], ["Al", 0.6275, 0.1259, 0.9383], ["O", 0.5591, 0.4474, 0.5661], ["O", 0.2267, 0.9509, 0.5844], ["Al", 0.8479, 0.9639, 0.9191], ["O", 0.4135, 0.6118, 0.6875], ["O", 0.4916, 0.5592, 0.8312], ["O", 0.0554, 0.0924, 0.6769], ["O", 0.665, 0.9994, 0.7498], ["Al", 0.7386, 0.5786, 0.8609], ["O", 0.2166, 0.5817, 0.769], ["P", 0.2463, 0.9709, 0.7564], ["O", 0.1357, 0.4938, 0.6923], ["O", 0.6318, 0.138, 0.636], ["Al", 0.2092, 0.3739, 0.7105], ["Al", 0.9728, 0.7432, 0.4904], ["O", 0.765, 0.6218, 0.6729], ["Al", 0.9653, 0.4805, 0.8622], ["O", 0.5659, 0.4591, 0.6754]]}, "definitions": "The barrier for holes is the channel's valence edge less the insulator's, and that for electrons is the insulator's conduction edge less the channel's. By our own rule, the glass's valence edge passes over one filled level for every 20 anions, which in oxides usually puts it 0.2 to 0.7 eV under the highest, and with nitrogen can put it further. Its conduction edge passes over up to as many empty levels that are spread over fewer than ten atoms.", "notes_on_the_results": {"caveats": ["The channel has next to no gap in this calculation, and any that the real one has would lower the barrier for electrons."]}, "run_times": ["r²SCAN and HSE06 on the channel's crystal in our DFT code (8 atoms): 55 s on 16 vCPUs (Intel Xeon).", "melt, quench and vibrations of the glass with PET-MAD, 6 runs (119 atoms): 1,137 to 1,260 s each on 4 vCPUs (Intel Xeon).", "r²SCAN relaxation of the glass in our DFT code, 6 runs (119 atoms): 108 to 383 s each on 16 vCPUs (AMD EPYC, Intel Xeon).", "levels of the glass in our DFT code, once with HSE06 and twice with dielectric-dependent PBE0, 6 runs (119 atoms): 293 to 445 s each on 16 vCPUs (AMD EPYC).", "melt and quench of the insulator on the channel with PET-MAD, 10 runs (255 atoms): 953 to 1,675 s each on 16 vCPUs (AMD EPYC).", "r²SCAN relaxation of the stack in our DFT code, 10 runs (255 atoms): 288 to 843 s each on 16 vCPUs (AMD EPYC, Intel Xeon)."]}